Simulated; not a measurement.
{"formula": "Pu2Br2F3", "space_group": "C2/m", "property": "magnetic ordering temperature, exchange couplings and magnons", "method": {"name": "r²SCAN+U (U = 1 eV on Pu) fit to collinear orders' energies, with a classical Monte Carlo", "program": "The DFT code and UppASD 6.0.2", "known_error": "Our tests had too few crystals with such spins to give its error."}, "notes": ["The couplings are from the energies of collinear orders, with the relaxed crystal held. 17 runs were made, in cells of up to 28 atoms. The k-meshes have 36 to 144 points.", "The Curie–Weiss temperature is much rougher than an ordering temperature, and can have the wrong sign where couplings compete.", "With the same couplings, quantum spins S would have mean-field and Curie–Weiss temperatures (S + 1)/S times as large as these classical ones.", "With a U the couplings and magnons may still be too strong. Classical spins order too low, which can hide that in the temperature.", "The remaining notes are on the crystal's structure and ground state.", "r²SCAN+U can choose the wrong magnetic order, or give one to a crystal that really has none."], "caution": "Some of these results are doubtful; see the notes after them.", "values": {"neel_temperature_K": null}, "structure": {"cell": {"a": 10.988, "b": 3.97, "c": 7.229, "beta": 116.68}, "sites": [["Pu", "4i", 0.351, 0, 0.7746], ["Br", "4i", 0.368, 0, 0.2189], ["F", "2a", 0, 0, 0], ["F", "4i", 0.1648, 0, 0.4261]], "relaxed_in": "r²SCAN+U (U = 1 eV on Pu)", "starting_structure": "a calculated one from the Alexandria database"}, "ground_state": {"method": "r²SCAN+U", "program": "dft", "energy_above_hull_meV_per_atom": 37, "magnetic_order": "antiferromagnetic"}, "notes_on_the_results": {"notes": ["Because of the f moments of Pu, none of the figures below is given as a value.", "They are fitted to E = −Σ J e·e over pairs of unit vectors, so a positive J favours parallel spins. There are 7 couplings, out to 6.2 Å, which take in those of longer bonds. Of the couplings, 2 are too small to tell from none, and taken as none. The fit misses the energies by 0.27 meV per spin, where those energies span 150 meV per spin. The spins are Pu 5.5 μB, by the orders' net moments. Spin–orbit coupling is left out, and the functional describes the f moments of Pu badly, so what follows may be far from the truth.", "The chief couplings in meV, each with the first atom's number of such neighbours and how their spins lie: Pu–Pu +140.9 (1 at 3.43 Å, parallel), +2.6 (2 at 3.97 Å, opposed), +0.38 (2 at 4.09 Å, half opposed), −4.4 (2 at 5.25 Å, opposed), +0.9 (4 at 5.84 Å, half opposed).", "All of one atom's couplings add up to: Pu +145 meV. In such a sum each counts as positive where it favours this order. In the model, parallel spins lie 1.5 meV per spin above this order, with the structure held.", "Cooled in UppASD, the model ends in a spiral or canted state, 0.30 meV per spin below this order. That gain is 0.4% of the cooled state's energy. In that state the Pu–Pu pairs at 5.25 Å that are opposed in this order have a mean cosine of −0.81, and the Pu–Pu pairs at 5.84 Å that are opposed in this order have a mean cosine of +0.31. The gain is under twice what the fit misses its own energies by, so it doesn't show which state is really lower.", "In a classical Monte Carlo (UppASD) it is disordered even at a twenty-fifth of the 562 K of mean field, so no ordering temperature or magnons are given. Its couplings of over a twentieth of the strongest join the spins only into small groups. The Curie–Weiss temperature is +548 K for these classical spins.", "The remaining notes are on the crystal's structure and ground state.", "The ground state's moments on plutonium are the spins alone, without the orbital moments that spin–orbit coupling brings. The real moments on plutonium, and their order, may be quite different, or they may vanish."]}, "run_times": {"this_property": ["r²SCAN+U single point, 15 runs (spin-polarised): from 17 s (14 atoms, 80 k-points) to 5.3 min (14 atoms, 72 k-points) on 16 vCPUs, summing to 15 min.", "r²SCAN+U single point, 2 runs (7 atoms, 144 k-points, spin-polarised): 21 to 48 s each on 4 vCPUs (AMD EPYC).", "UppASD, classical Heisenberg Monte Carlo temperature scan with the model's ground state (8 spins and 44 couplings per cell, supercells of some thousands of spins): 16 s on 16 vCPUs (AMD EPYC).", "Together these used 4.2 vCPU-hours."]}}